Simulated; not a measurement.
{"material": "Cu(001) on Zr-ended SrZrO₃(010) (orthorhombic perovskite structure)", "family": "metal films on oxides and halides", "design": {"metal": "Cu(001)", "substrate": "SrZrO3(010):Zr"}, "interface": "Cu(001) on Zr-ended SrZrO₃(010) (orthorhombic perovskite structure)", "metal_structure": "fcc", "model": "A clean film on a clean face, at 0 K. It is strained to a common cell with at least six of its atoms to a layer, and never to a smaller one or a multiple of that, even where the two lattices match, so it usually meets the face at many different sites. The work of adhesion is the work to part them, or twice the metal's surface energy if that is less. The contact angle follows from it by the Young–Dupré equation.", "method": "r²SCAN+rVV10 with PAW at 450 eV, in the DFT code. The learned potential PET-MAD searched for the face's reconstruction and the film's placing, and DFT relaxed the lowest that it found, with the ceramic's lower half held and the film's outer layers rigid. There is no dipole correction. Each material's crystal and surface energy, and an insulator's band edges, were calculated once beforehand, and aren't among this design's timed runs.", "check_against_measurements": {"summary": "The work of adhesion was compared with published wetting, mostly read at second hand (Harding 1970, Ogino 1973, Li 1992, Gladkikh 2015, and others). Nearly all is of liquid drops, whose works were divided by 0.78, the median ratio of the liquids' measured tensions to the calculated surface energies. On 46 pairs, changes were 0.73 J/m² off, against 0.84 for predicting none, but changes of substrate alone were no better than predicting none, and Fe, Co and Ni on silica came out about 1 J/m² too low. So the least change is supported only for a change of metal. A single contact angle, fitted to all pairs, does better, at 0.60. Pairs that reacted in the laboratory were left out, though some are allowed here, such as Ti on MgO. The angle was not scored, and the height and the barrier are unchecked. Three pairs that were found later, on Y₂O₃ and BaTiO₃, were missed by 0.4 to 0.6 J/m², and leave those figures nearly as they are. Only 16 of the listed crystals were compared, so the rest are unchecked, as are films of Sb, Bi and compounds.", "properties": {"work of adhesion": {"bar": "missed, with an error in a change of 0.73 J/m² where at most 0.45 was allowed, and 73% of signs right where 80% were needed", "least_change_taken_as_resolved": "0.8 J/m²"}}, "failed": {"a work of adhesion's change between two substrates": "an error in a change of 0.68 J/m², against a bar of 0.45 and 0.60 for predicting no change"}}, "warnings": ["This face's ending names its highest atoms, or an ionic crystal's highest cation, which needn't make up its whole outer plane."], "work_of_adhesion_J_per_m2": 1.25, "work_to_part_J_per_m2": 1.25, "work_to_part_before_sides_relax_J_per_m2": 1.59, "work_to_part_by_PET_MAD_J_per_m2": 0.92, "given_back_as_sides_relax_J_per_m2": {"film": 0.13, "ceramic": 0.21}, "contact_angle_degrees": 112, "metal_surface_energy_J_per_m2": 2.02, "ceramic_surface_energy_mean_of_both_faces_J_per_m2": 1.45, "first_layer_above_highest_ceramic_atom_angstrom": 1.9, "first_layer_to_nearest_ceramic_atom": {"Cu–Sr": {"least_angstrom": 4.3, "mean_angstrom": 4.72, "film_atoms": 21, "film_atoms_near_the_least": 12, "near_means_within_angstrom": 0.35}, "Cu–O": {"least_angstrom": 2.01, "mean_angstrom": 2.65, "film_atoms": 21, "film_atoms_near_the_least": 9, "near_means_within_angstrom": 0.35}, "Cu–Zr": {"least_angstrom": 2.74, "mean_angstrom": 2.99, "film_atoms": 21, "film_atoms_near_the_least": 14, "near_means_within_angstrom": 0.35}}, "in_the_top_angstrom_of_a_cell_of_the_bare_face": "4 O and 2 Zr", "area_angstrom2": 134.6, "film_principal_strains": [0.0597, -0.0462], "angle_as_laid_between_film_shortest_in_plane_bond_and_face_shortest_repeat_degrees": 26.8, "k_mesh": [5, 1, 1], "electron_barrier_with_HSE06_edges_eV": 1.81, "ceramic_HSE06_gap_on_its_mesh_eV": 5.34, "barrier_range_over_the_middle_atoms_eV": 0.49, "barrier_definition": "The bulk's HSE06 conduction edge, lined up on the electrostatic potential at the slab's middle atoms, less the slab's r²SCAN+rVV10 Fermi level. The range is the span of those atoms' line-ups. That span is between single sites of a thin, relaxed slab, and isn't the mean's error. In 173 test designs the innermost atoms alone moved the mean by at most about 0.25 eV.", "bulk_HSE06_and_r2SCAN_edges_seconds_on_16_CPUs": 61, "crystals": ["SrZrO₃ is indexed in Pnma, with a = 5.824 Å, b = 8.187 Å, c = 5.776 Å, as DFT relaxed it. It started from the Crystallography Open Database's entry 1528398, which PET-MAD relaxed first."], "structure_relaxed_by_PET_MAD": {"cell_angstrom": [[5.776, 0.0, 0.0], [0.0, 23.297, 0.0], [0.0, 0.0, 24.932]], "elements": ["Sr", "Sr", "Sr", "Sr", "Sr", "Sr", "Sr", "Sr", "O", "O", "O", "O", "O", "O", "O", "O", "O", "O", "O", "O", "O", "O", "O", "O", "Zr", "Zr", "Zr", "Zr", "Zr", "Zr", "Zr", "Zr", "O", "O", "O", "O", "O", "O", "O", "O", "Sr", "Sr", "Sr", "Sr", "Sr", "Sr", "Sr", "Sr", "O", "O", "O", "O", "O", "O", "O", "O", "O", "O", "O", "O", "O", "O", "O", "O", "Zr", "Zr", "Zr", "Zr", "Zr", "Zr", "Zr", "Zr", "O", "O", "O", "O", "O", "O", "O", "O", "Cu", "Cu", "Cu", "Cu", "Cu", "Cu", "Cu", "Cu", "Cu", "Cu", "Cu", "Cu", "Cu", "Cu", "Cu", "Cu", "Cu", "Cu", "Cu", "Cu", "Cu", "Cu", "Cu", "Cu", "Cu", "Cu", "Cu", "Cu", "Cu", "Cu", "Cu", "Cu", "Cu", "Cu", "Cu", "Cu", "Cu", "Cu", "Cu", "Cu", "Cu", "Cu", "Cu", "Cu", "Cu", "Cu", "Cu", "Cu", "Cu", "Cu", "Cu", "Cu", "Cu", "Cu", "Cu", "Cu", "Cu", "Cu", "Cu", "Cu", "Cu", "Cu", "Cu", "Cu", "Cu", "Cu", "Cu", "Cu", "Cu", "Cu", "Cu", "Cu", "Cu", "Cu", "Cu", "Cu", "Cu", "Cu", "Cu", "Cu", "Cu", "Cu", "Cu", "Cu"], "positions_angstrom": [[2.988, 0.253, 5.641], [2.988, 6.077, 5.641], [2.988, 11.901, 5.641], [2.988, 17.726, 5.641], [5.677, 3.165, 5.641], [5.677, 8.989, 5.641], [5.677, 14.813, 5.641], [5.677, 20.638, 5.641], [3.299, 2.742, 5.5], [3.299, 8.567, 5.5], [3.299, 14.391, 5.5], [3.299, 20.215, 5.5], [5.365, 5.655, 5.5], [5.365, 11.479, 5.5], [5.365, 17.303, 5.5], [5.365, 23.128, 5.5], [1.693, 4.632, 7.201], [1.693, 10.456, 7.201], [1.693, 16.28, 7.201], [1.693, 22.105, 7.201], [1.195, 1.72, 7.201], [1.195, 7.544, 7.201], [1.195, 13.368, 7.201], [1.195, 19.192, 7.201], [2.882, 2.943, 7.485], [2.882, 8.767, 7.485], [2.882, 14.592, 7.485], [2.882, 20.416, 7.485], [0.006, 0.031, 7.485], [0.006, 5.855, 7.485], [0.006, 11.68, 7.485], [0.006, 17.504, 7.485], [4.122, 1.245, 7.846], [4.122, 7.069, 7.846], [4.122, 12.894, 7.846], [4.122, 18.718, 7.846], [4.542, 4.157, 7.846], [4.542, 9.982, 7.846], [4.542, 15.806, 7.846], [4.542, 21.63, 7.846], [2.944, 5.662, 9.624], [2.922, 11.459, 9.626], [2.92, 17.306, 9.663], [2.949, 23.176, 9.62], [5.761, 2.754, 9.611], [5.733, 8.553, 9.637], [5.704, 14.407, 9.675], [5.733, 20.239, 9.613], [2.462, 3.011, 9.598], [2.448, 8.81, 9.606], [2.425, 14.655, 9.618], [2.42, 20.545, 9.61], [0.474, 0.077, 9.607], [0.457, 5.925, 9.591], [0.439, 11.754, 9.594], [0.438, 17.571, 9.613], [4.506, 4.25, 11.149], [4.456, 10.051, 11.195], [4.399, 15.929, 11.265], [4.455, 21.779, 11.156], [4.256, 1.374, 11.158], [4.205, 7.146, 11.191], [4.165, 12.974, 11.175], [4.24, 18.872, 11.141], [-0.002, 23.302, 11.586], [0.016, 5.784, 11.57], [-0.018, 11.588, 11.559], [-0.022, 17.466, 11.595], [2.939, 2.908, 11.583], [2.892, 8.678, 11.597], [2.846, 14.494, 11.602], [2.918, 20.387, 11.57], [1.307, 1.664, 11.865], [1.205, 7.5, 11.882], [1.165, 13.297, 11.951], [1.345, 19.109, 11.943], [1.728, 4.636, 11.881], [1.656, 10.41, 11.86], [1.556, 16.177, 11.901], [1.63, 22.062, 12.104], [6.267, 12.987, 13.94], [4.029, 11.83, 14.07], [7.577, 10.559, 13.875], [7.045, 16.13, 13.926], [4.768, 15.119, 14.062], [8.45, 13.962, 14.296], [5.543, 18.366, 14.241], [9.219, 17.274, 14.067], [6.371, 21.695, 13.977], [4.184, 20.526, 14.157], [7.71, 19.384, 13.984], [7.159, 25.043, 13.902], [4.95, 23.938, 14.2], [8.629, 22.717, 13.87], [5.728, 27.297, 14.098], [3.636, 26.093, 14.263], [6.72, 30.692, 13.898], [4.461, 29.528, 14.123], [8.033, 28.256, 13.848], [5.238, 32.879, 14.059], [8.939, 31.686, 14.309], [7.948, 12.221, 15.832], [5.777, 11.225, 15.77], [3.535, 10.147, 15.849], [8.76, 15.678, 15.882], [6.58, 14.541, 15.844], [4.442, 13.4, 15.856], [7.376, 17.794, 15.838], [5.211, 16.677, 15.871], [8.174, 21.154, 15.792], [6.005, 20.088, 15.864], [3.744, 18.927, 15.868], [8.949, 24.401, 15.842], [6.804, 23.361, 15.791], [4.606, 22.238, 15.828], [7.605, 26.719, 15.805], [5.465, 25.594, 15.879], [8.439, 29.956, 15.832], [6.274, 28.963, 15.781], [4.03, 27.855, 15.848], [7.093, 32.3, 15.816], [4.964, 31.15, 15.86], [6.138, 12.841, 17.652], [3.938, 11.732, 17.652], [7.514, 10.622, 17.652], [6.964, 16.169, 17.652], [4.763, 15.06, 17.652], [8.339, 13.951, 17.652], [5.588, 18.388, 17.652], [9.164, 17.279, 17.652], [6.413, 21.716, 17.652], [4.213, 20.607, 17.652], [7.789, 19.498, 17.652], [7.239, 25.044, 17.652], [5.038, 23.935, 17.652], [8.614, 22.826, 17.652], [5.863, 27.263, 17.652], [3.663, 26.154, 17.652], [6.688, 30.592, 17.652], [4.488, 29.482, 17.652], [8.064, 28.373, 17.652], [5.313, 32.81, 17.652], [8.889, 31.701, 17.652], [7.926, 12.286, 19.432], [5.726, 11.177, 19.432], [3.525, 10.068, 19.432], [8.751, 15.615, 19.432], [6.551, 14.505, 19.432], [4.351, 13.396, 19.432], [7.376, 17.834, 19.432], [5.176, 16.724, 19.432], [8.201, 21.162, 19.432], [6.001, 20.052, 19.432], [3.8, 18.943, 19.432], [9.026, 24.49, 19.432], [6.826, 23.38, 19.432], [4.626, 22.271, 19.432], [7.651, 26.709, 19.432], [5.451, 25.599, 19.432], [8.476, 30.037, 19.432], [6.276, 28.927, 19.432], [4.076, 27.818, 19.432], [7.101, 32.256, 19.432], [4.901, 31.146, 19.432]]}, "structure_relaxed_by_DFT": {"cell_angstrom": [[5.776, 0.0, 0.0], [0.0, 23.297, 0.0], [0.0, 0.0, 24.932]], "elements": ["Sr", "Sr", "Sr", "Sr", "Sr", "Sr", "Sr", "Sr", "O", "O", "O", "O", "O", "O", "O", "O", "O", "O", "O", "O", "O", "O", "O", "O", "Zr", "Zr", "Zr", "Zr", "Zr", "Zr", "Zr", "Zr", "O", "O", "O", "O", "O", "O", "O", "O", "Sr", "Sr", "Sr", "Sr", "Sr", "Sr", "Sr", "Sr", "O", "O", "O", "O", "O", "O", "O", "O", "O", "O", "O", "O", "O", "O", "O", "O", "Zr", "Zr", "Zr", "Zr", "Zr", "Zr", "Zr", "Zr", "O", "O", "O", "O", "O", "O", "O", "O", "Cu", "Cu", "Cu", "Cu", "Cu", "Cu", "Cu", "Cu", "Cu", "Cu", "Cu", "Cu", "Cu", "Cu", "Cu", "Cu", "Cu", "Cu", "Cu", "Cu", "Cu", "Cu", "Cu", "Cu", "Cu", "Cu", "Cu", "Cu", "Cu", "Cu", "Cu", "Cu", "Cu", "Cu", "Cu", "Cu", "Cu", "Cu", "Cu", "Cu", "Cu", "Cu", "Cu", "Cu", "Cu", "Cu", "Cu", "Cu", "Cu", "Cu", "Cu", "Cu", "Cu", "Cu", "Cu", "Cu", "Cu", "Cu", "Cu", "Cu", "Cu", "Cu", "Cu", "Cu", "Cu", "Cu", "Cu", "Cu", "Cu", "Cu", "Cu", "Cu", "Cu", "Cu", "Cu", "Cu", "Cu", "Cu", "Cu", "Cu", "Cu", "Cu", "Cu", "Cu"], "positions_angstrom": [[2.988, 0.253, 5.641], [2.988, 6.077, 5.641], [2.988, 11.901, 5.641], [2.988, 17.726, 5.641], [5.677, 3.165, 5.641], [5.677, 8.989, 5.641], [5.677, 14.813, 5.641], [5.677, 20.638, 5.641], [3.299, 2.742, 5.5], [3.299, 8.567, 5.5], [3.299, 14.391, 5.5], [3.299, 20.215, 5.5], [5.365, 5.655, 5.5], [5.365, 11.479, 5.5], [5.365, 17.303, 5.5], [5.365, 23.128, 5.5], [1.693, 4.632, 7.201], [1.693, 10.456, 7.201], [1.693, 16.28, 7.201], [1.693, 22.105, 7.201], [1.195, 1.72, 7.201], [1.195, 7.544, 7.201], [1.195, 13.368, 7.201], [1.195, 19.192, 7.201], [2.882, 2.943, 7.485], [2.882, 8.767, 7.485], [2.882, 14.592, 7.485], [2.882, 20.416, 7.485], [0.006, 0.031, 7.485], [0.006, 5.855, 7.485], [0.006, 11.68, 7.485], [0.006, 17.504, 7.485], [4.122, 1.245, 7.846], [4.122, 7.069, 7.846], [4.122, 12.894, 7.846], [4.122, 18.718, 7.846], [4.542, 4.157, 7.846], [4.542, 9.982, 7.846], [4.542, 15.806, 7.846], [4.542, 21.63, 7.846], [2.951, 5.654, 9.614], [2.93, 11.454, 9.616], [2.922, 17.302, 9.655], [2.958, 23.175, 9.605], [5.761, 2.748, 9.599], [5.731, 8.546, 9.626], [5.702, 14.409, 9.67], [5.732, 20.233, 9.597], [2.452, 3.008, 9.588], [2.438, 8.81, 9.596], [2.416, 14.654, 9.608], [2.406, 20.553, 9.596], [0.49, 0.067, 9.595], [0.473, 5.918, 9.579], [0.453, 11.749, 9.583], [0.445, 17.558, 9.601], [4.512, 4.242, 11.138], [4.462, 10.043, 11.194], [4.395, 15.925, 11.275], [4.46, 21.772, 11.147], [4.264, 1.367, 11.153], [4.205, 7.139, 11.184], [4.166, 12.969, 11.168], [4.242, 18.872, 11.126], [0.011, 23.298, 11.565], [0.025, 5.782, 11.549], [-0.01, 11.585, 11.538], [-0.016, 17.468, 11.578], [2.945, 2.902, 11.564], [2.894, 8.675, 11.575], [2.846, 14.491, 11.58], [2.923, 20.386, 11.543], [1.316, 1.656, 11.859], [1.202, 7.503, 11.88], [1.164, 13.295, 11.954], [1.354, 19.103, 11.921], [1.734, 4.635, 11.902], [1.661, 10.411, 11.869], [1.545, 16.168, 11.908], [1.632, 22.058, 12.137], [6.242, 13.008, 13.921], [4.016, 11.803, 14.058], [7.572, 10.552, 13.869], [7.033, 16.122, 13.914], [4.755, 15.102, 14.047], [8.44, 13.948, 14.27], [5.528, 18.392, 14.215], [9.216, 17.267, 14.055], [6.36, 21.682, 13.96], [4.185, 20.534, 14.139], [7.72, 19.363, 13.96], [7.158, 25.047, 13.89], [4.941, 23.948, 14.173], [8.608, 22.735, 13.882], [5.733, 27.28, 14.075], [3.64, 26.099, 14.244], [6.712, 30.69, 13.885], [4.455, 29.521, 14.103], [8.034, 28.264, 13.849], [5.244, 32.852, 14.043], [8.934, 31.682, 14.288], [7.941, 12.222, 15.798], [5.777, 11.211, 15.719], [3.529, 10.135, 15.82], [8.75, 15.67, 15.841], [6.575, 14.531, 15.809], [4.43, 13.391, 15.822], [7.366, 17.793, 15.799], [5.207, 16.677, 15.818], [8.165, 21.152, 15.755], [6.007, 20.079, 15.831], [3.739, 18.928, 15.837], [8.943, 24.41, 15.809], [6.801, 23.354, 15.749], [4.603, 22.242, 15.793], [7.603, 26.715, 15.769], [5.464, 25.588, 15.842], [8.434, 29.959, 15.796], [6.274, 28.95, 15.733], [4.032, 27.849, 15.82], [7.088, 32.29, 15.782], [4.954, 31.14, 15.826], [6.135, 12.837, 17.598], [3.935, 11.728, 17.598], [7.511, 10.618, 17.598], [6.96, 16.165, 17.598], [4.76, 15.056, 17.598], [8.336, 13.946, 17.598], [5.585, 18.384, 17.598], [9.161, 17.275, 17.598], [6.41, 21.712, 17.598], [4.21, 20.603, 17.598], [7.786, 19.493, 17.598], [7.236, 25.04, 17.598], [5.035, 23.931, 17.598], [8.611, 22.822, 17.598], [5.86, 27.259, 17.598], [3.66, 26.15, 17.598], [6.686, 30.587, 17.598], [4.485, 29.478, 17.598], [8.061, 28.368, 17.598], [5.31, 32.806, 17.598], [8.886, 31.697, 17.598], [7.923, 12.282, 19.378], [5.723, 11.173, 19.378], [3.522, 10.064, 19.378], [8.748, 15.61, 19.378], [6.548, 14.501, 19.378], [4.348, 13.392, 19.378], [7.373, 17.829, 19.378], [5.173, 16.72, 19.378], [8.198, 21.157, 19.378], [5.998, 20.048, 19.378], [3.798, 18.939, 19.378], [9.024, 24.486, 19.378], [6.823, 23.376, 19.378], [4.623, 22.267, 19.378], [7.648, 26.704, 19.378], [5.448, 25.595, 19.378], [8.473, 30.033, 19.378], [6.273, 28.923, 19.378], [4.073, 27.814, 19.378], [7.098, 32.251, 19.378], [4.898, 31.142, 19.378]]}, "notes_on_the_results": {"warnings": ["The ceramic's top, from which the height is taken, is at its highest O, and 0.29 Å above the bare face's. Of the atoms in its outer 1 Å, 2 of 16 O have risen by 0.11 to 0.29 Å and 7 of 16 O have sunk by 0.12 to 0.18 Å. The rest have kept their heights within 0.1 Å."]}, "run_times": ["search of a film's placings with PET-MAD (164 atoms): 163 s on 16 vCPUs (AMD EPYC).", "r²SCAN+rVV10 relaxation of a slab, 5 runs (80 to 164 atoms): 82 to 344 s each on 16 vCPUs (AMD EPYC).", "r²SCAN+rVV10 levels of a slab (164 atoms): 136 s on 16 vCPUs (AMD EPYC)."]}